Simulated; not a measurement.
{"formula": "FeZr2F11", "space_group": "Ibam", "property": "effective masses", "method": {"name": "r²SCAN+U without spin–orbit coupling or phonons, as the bare bands' conductivity masses, averaged over each edge's carriers at 300 K", "program": "The DFT code and BoltzTraP2 26.3.1"}, "notes": ["A carrier's mass is the harmonic mean over directions.", "The distance to the next band is the least at one k-point, among the states within 0.1 eV of the edge.", "The moments are held in their order, which a real crystal may have lost at 300 K. Another order, even of nearly the same energy, can halve or double a heavy mass.", "Values are capped at 50 mₑ. A heavier mass is only rough, and the interpolation's noise can make it far too light.", "These masses can depend strongly on the U, and with the same U two codes differed by a quarter in one of our tests. Real carriers in such a crystal may hop as small polarons, which are left out.", "The remaining notes are on the crystal's structure and ground state.", "In our tests on five chlorides and bromides, the gap in r²SCAN with a U was up to 1.5 eV too narrow. We have tested no fluoride, whose gap may be several eV too narrow.", "r²SCAN+U can choose the wrong magnetic order, or give one to a crystal that really has none."], "caution": "Some of these results are doubtful; see the notes after them.", "structure": {"cell": {"a": 7.813, "b": 9.629, "c": 10.128}, "sites": [["Fe", "4a", 0, 0, 0.25], ["Zr", "8j", 0.1264, 0.311, 0], ["F", "4d", 0.5, 0, 0], ["F", "8j", 0.1369, 0.7155, 0], ["F", "16k", 0.0801, 0.137, 0.131], ["F", "16k", 0.2354, 0.3995, 0.1527]], "relaxed_in": "r²SCAN+U (U = 2.5 eV on Fe)", "starting_structure": "a calculated one from the Alexandria database"}, "values": {"electron_mass_mₑ": "over 50", "electron_masses_by_direction_mₑ": {"along b": "over 50", "along a": "over 50", "along c": "over 50"}, "electron_density_of_states_mass_mₑ": 26, "effective_density_of_conduction_states_at_300_K_per_cm3": 3.4e+21, "distance_to_the_next_conduction_band_of_its_spin_eV": 0.0, "hole_mass_mₑ": 11, "hole_masses_by_direction_mₑ": {"along b": 6.2, "along a": 13, "along c": 36}, "hole_density_of_states_mass_mₑ": 12, "effective_density_of_valence_states_at_300_K_per_cm3": 9.8e+20, "distance_to_the_next_valence_band_of_its_spin_eV": 0.0}, "ground_state": {"method": "r²SCAN+U", "program": "dft", "energy_above_hull_meV_per_atom": 102, "magnetic_order": "antiferromagnetic"}, "notes_on_the_results": {"notes": ["Electrons: 180 mₑ along b, 250 along a and over 10000 along c, with a harmonic mean of 310. Their density-of-states mass, with all bands and valleys, is 26.3 mₑ. At the edge's own wavevector, the next band of its spin lies 0.03 eV higher. Among the states within 0.1 eV of the edge, that vertical distance falls to zero.", "The magnetic cell is twice as large as the crystal's primitive cell. That folds the bands, so the next band can be the same one, brought from another wavevector."], "on_the_method": {"known_error": "We have no test on magnets or on bands as narrow as its electrons' and holes', whose masses depend strongly on the functional and the U, and whose real carriers often hop as small polarons."}}, "run_times": {"this_property": ["r²SCAN+U single point with band energies, 10 runs (56 atoms, 48 k-points, spin-polarised): from 28 s (bands at 2 k-points) to 2.7 min (bands at 108 k-points) on 16 vCPUs, summing to 20 min.", "BoltzTraP2, band interpolation and Boltzmann transport (56 atoms, 56 bands, 168 irreducible k-points): 5 s on 4 vCPUs (AMD EPYC).", "Together these used 5.3 vCPU-hours."]}}